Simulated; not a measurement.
{"material": "amorphous Si₄₅H₂₈N₂₇ at 1.981 g/cm³", "family": "covalent amorphous films", "design": {"base": "Si", "second": "H", "second_percent": 28, "third": "N", "third_percent": 27, "fourth": null, "fourth_percent": 0, "packing": 80}, "nominal_atomic_percent": {"H": 28.0, "N": 27.0, "Si": 45.0}, "method": "One cell of this glass, which learned potentials quenched from the melt and DFT then relaxed. One cell's values scatter about the glass's. Springs hindered gas molecules from forming while it was hot, and where there is Si they also hinder any O from bonding to C or H. The density is an input. So fast a quench leaves far more dangling bonds than a real film has, and the composition may really crystallise or unmix. VASP then calculated the cells in r²SCAN+rVV10 at one k-point, without spin. A cell counts as relaxed if no force is over 0.15 eV/Å. A learned potential proposes how the ions follow a strain or a field, and directions in which it slides are pinned. That can leave one cell's modulus a fifth too high. The moduli are Voigt's averages, an upper bound. Neighbours are counted within 0.4 Å of the sum of their covalent radii but not across four-membered rings, and their means are over the atoms other than hydrogen. The mean bond length averages each kind of bond's median, and leaves out bonds to hydrogen. The formation energy is from the elements' crystals and molecules, whose runs had their own cutoff and k-meshes, with no correction. The electrons' responses are plain r²SCAN's. The spectrum is of independent electrons on a finer mesh, with the empty bands raised by HSE06's shift. The index is at 633 nm, from ε∞ in a finite field, with that spectrum's dispersion. A defect's absorption can pull a cell's index below √ε∞.", "check_against_measurements": {"summary": "Against measurements on deposited films, at their measured densities, this method's mean error, and its root-mean-square error in a change, were: Young's modulus 15% high and 31% (9 cases, and 4 with no value); index 31% high and 76% (10 cases, and 7 with no value); dielectric constant κ 4% low and 23% (13 cases, and 1 with no value). Over amorphous materials of all sorts, they were 1% high and 2% for 50 bond lengths, and 1% high and 13% for 53 coordination numbers. The index did no better than predicting no change. No formation energy or thermal conductivity was compared.", "properties": {"Young's modulus": {"bar": "missed, with an error in a change of 31%, against a bar of 22% and 143% for predicting no change", "least_change_taken_as_resolved": "37%"}, "dielectric constant κ": {"bar": "missed, with an error in a change of 23%, against a bar of 15% and 40% for predicting no change", "least_change_taken_as_resolved": "27%"}, "mean bond length": {"bar": "missed, with an error in a change of 2.7% among films, against a bar of 2% and 22% for predicting no change", "least_change_taken_as_resolved": "4%"}, "mean coordination number": {"bar": "missed, with an error in a change of 13% (15% among films), against a bar of 10% and 69% for predicting no change", "least_change_taken_as_resolved": "17%"}}, "failed": {"refractive index": "an error in a change of 76%, against a bar of 3.5% and 18% for predicting no change"}}, "atoms_in_the_cell": {"H": 35, "N": 33, "Si": 56}, "density_g_per_cm3": 1.981, "youngs_modulus_gpa": 76.41, "mean_coordination": 3.562, "mean_bond_length_angstrom": 1.976, "formation_energy_ev_per_atom": -0.367, "pressure_gpa": -1.717, "bulk_modulus_gpa": 54.067, "shear_modulus_gpa": 30.215, "hse06_gap_between_levels_at_gamma_ev": 0.982, "failures": ["It gave no response to a field. Its ε∞ was very uneven or far too large, as a level in the gap can make it, and is left out."], "structure_from_the_learned_potential": {"cubic_cell_side_angstrom": 12.017, "positions_angstrom": {"H": [[4.369, 8.556, 6.412], [0.582, 10.185, 8.61], [8.381, 6.004, 0.086], [9.347, 6.952, 6.66], [4.236, 6.101, 9.203], [1.041, 0.482, 8.81], [5.736, 10.763, 9.966], [9.631, 8.348, 4.823], [4.4, 9.652, 11.326], [6.05, 4.67, 0.039], [1.412, 11.455, 11.357], [4.296, 2.17, 9.329], [10.125, 9.224, 10.77], [1.629, 5.433, 10.771], [0.488, 2.865, 10.62], [1.482, 8.837, 10.437], [10.75, 2.433, 10.072], [3.188, 10.198, 1.053], [8.234, 6.743, 8.918], [9.836, 4.648, 8.977], [0.716, 0.57, 5.859], [6.825, 9.138, 1.715], [0.142, 9.39, 6.244], [3.574, 6.363, 5.07], [7.793, 8.648, 3.424], [8.544, 6.959, 2.606], [5.512, 6.172, 3.832], [10.473, 8.578, 9.292], [6.729, 1.209, 3.199], [6.23, 5.217, 9.452], [7.854, 1.992, 0.853], [10.433, 8.328, 2.881], [11.482, 6.07, 10.551], [2.214, 7.092, 6.777], [4.172, 1.312, 0.609]], "N": [[3.311, 6.908, 2.641], [0.46, 11.264, 11.046], [7.332, 8.483, 5.984], [0.648, 9.526, 2.513], [10.469, 10.073, 0.875], [11.858, 9.582, 5.292], [3.987, 0.851, 3.17], [10.392, 8.379, 10.283], [1.239, 7.856, 10.482], [11.433, 7.431, 0.725], [3.651, 6.743, 11.757], [4.273, 10.903, 5.331], [5.659, 11.416, 1.584], [4.888, 9.229, 0.088], [6.841, 11.009, 7.099], [6.965, 10.933, 4.355], [9.52, 10.055, 6.822], [3.28, 6.408, 9.043], [5.227, 8.677, 3.934], [6.317, 7.342, 10.673], [7.687, 9.298, 8.965], [7.874, 0.167, 9.525], [1.844, 11.227, 3.935], [9.761, 2.259, 9.878], [8.378, 11.346, 2.254], [2.428, 8.592, 4.677], [5.765, 6.933, 1.432], [10.525, 11.671, 9.104], [9.821, 0.147, 11.769], [3.083, 1.575, 5.316], [0.183, 0.143, 1.647], [2.821, 11.129, 1.265], [7.6, 10.421, 11.722]], "Si": [[11.656, 7.459, 11.01], [5.198, 7.532, 11.894], [1.728, 3.385, 3.018], [8.951, 11.361, 3.934], [7.061, 4.265, 3.021], [1.392, 11.097, 2.245], [5.878, 11.527, 5.751], [2.49, 6.875, 4.167], [1.37, 4.606, 1.014], [6.833, 9.119, 4.41], [3.221, 0.037, 4.519], [7.201, 10.675, 10.037], [9.232, 3.487, 5.872], [10.768, 5.018, 3.443], [4.986, 7.251, 2.948], [1.044, 4.255, 6.792], [7.351, 4.704, 6.573], [0.871, 5.057, 4.519], [8.492, 3.149, 1.549], [8.602, 5.95, 3.698], [6.19, 1.682, 6.464], [8.993, 3.827, 9.911], [4.016, 9.171, 5.12], [2.772, 2.638, 6.636], [11.358, 1.021, 6.18], [7.761, 0.417, 7.743], [9.272, 4.806, 0.071], [0.186, 11.412, 9.35], [9.465, 0.592, 10.136], [4.2, 4.471, 6.499], [4.124, 0.216, 1.585], [8.965, 10.946, 0.666], [10.134, 9.67, 5.231], [2.453, 6.632, 10.534], [1.153, 9.641, 4.186], [4.906, 2.762, 8.106], [8.107, 6.845, 5.837], [6.233, 10.031, 0.735], [11.271, 5.731, 1.203], [5.865, 3.551, 4.982], [1.437, 2.662, 11.79], [9.726, 1.514, 4.6], [5.586, 5.123, 1.383], [2.649, 5.895, 7.529], [7.461, 7.751, 9.651], [11.253, 8.812, 1.764], [9.964, 11.68, 7.441], [6.844, 4.041, 8.786], [6.792, 11.829, 2.763], [11.338, 11.484, 0.294], [3.764, 2.443, 3.902], [10.428, 2.757, 2.748], [11.059, 3.118, 7.123], [3.315, 5.83, 1.231], [7.853, 9.616, 7.228], [0.345, 1.909, 1.673]]}}, "structure_relaxed_by_dft": {"cubic_cell_side_angstrom": 12.017, "positions_angstrom": {"H": [[4.367, 8.553, 6.403], [0.569, 10.208, 8.602], [8.433, 6.073, 0.157], [9.406, 7.039, 6.698], [4.45, 6.235, 9.18], [1.075, 0.511, 8.842], [5.714, 10.828, 9.954], [9.586, 8.415, 4.792], [4.424, 9.632, 11.285], [6.068, 4.616, 0.057], [1.38, 11.504, 11.379], [4.515, 1.935, 9.35], [10.198, 9.215, 10.839], [1.727, 5.312, 10.589], [0.378, 2.848, 10.689], [1.58, 8.734, 10.352], [10.812, 2.433, 10.02], [3.101, 10.106, 1.034], [8.352, 6.804, 8.97], [9.808, 4.739, 9.07], [0.539, 0.58, 5.584], [6.84, 9.105, 1.706], [0.129, 9.41, 6.272], [3.534, 6.33, 5.002], [7.808, 8.634, 3.428], [8.46, 6.914, 2.735], [5.494, 6.17, 3.823], [10.549, 8.696, 9.304], [6.621, 1.211, 3.207], [6.109, 4.994, 9.849], [7.768, 2.079, 0.814], [10.358, 8.288, 2.85], [11.491, 6.038, 10.554], [2.446, 7.154, 6.756], [4.149, 1.205, 0.507]], "N": [[3.307, 6.919, 2.583], [0.436, 11.282, 11.057], [7.341, 8.514, 6.014], [0.585, 9.518, 2.534], [10.43, 10.076, 0.884], [11.842, 9.571, 5.312], [3.851, 0.83, 3.091], [10.476, 8.419, 10.277], [1.307, 7.758, 10.412], [11.47, 7.446, 0.696], [3.692, 6.686, 11.706], [4.28, 10.898, 5.306], [5.611, 11.364, 1.612], [4.898, 9.197, 0.053], [6.834, 11.04, 7.114], [6.959, 10.93, 4.359], [9.51, 10.12, 6.831], [3.461, 6.38, 8.987], [5.231, 8.663, 3.926], [6.362, 7.304, 10.653], [7.687, 9.342, 8.99], [7.88, 0.21, 9.505], [1.818, 11.195, 3.941], [9.797, 2.301, 9.922], [8.351, 11.384, 2.269], [2.425, 8.583, 4.637], [5.777, 6.92, 1.408], [10.536, 11.735, 9.093], [9.797, 0.149, 11.766], [3.021, 1.547, 5.298], [0.145, 0.141, 1.665], [2.774, 11.047, 1.265], [7.57, 10.458, 11.728]], "Si": [[11.714, 7.437, 10.974], [5.222, 7.501, 11.861], [1.654, 3.431, 2.987], [8.899, 11.404, 3.96], [6.991, 4.279, 3.067], [1.349, 11.079, 2.254], [5.881, 11.548, 5.751], [2.468, 6.874, 4.101], [1.363, 4.582, 0.958], [6.84, 9.101, 4.413], [3.205, 0.009, 4.493], [7.184, 10.731, 10.04], [9.006, 3.486, 6.075], [10.743, 5.054, 3.401], [4.991, 7.244, 2.922], [1.321, 4.257, 6.679], [7.189, 4.947, 6.985], [0.84, 5.09, 4.491], [8.426, 3.186, 1.578], [8.558, 5.903, 3.829], [6.21, 1.733, 6.359], [9.06, 3.869, 10.043], [4.011, 9.157, 5.101], [2.738, 2.254, 6.848], [11.284, 1.124, 6.112], [7.746, 0.459, 7.719], [9.304, 4.854, 0.158], [0.192, 11.442, 9.357], [9.469, 0.643, 10.139], [4.81, 4.605, 6.598], [4.066, 0.155, 1.537], [8.94, 10.966, 0.675], [10.123, 9.708, 5.249], [2.538, 6.536, 10.433], [1.126, 9.62, 4.192], [5.003, 2.645, 8.134], [8.108, 6.874, 5.97], [6.22, 10.006, 0.739], [11.312, 5.739, 1.206], [5.537, 3.37, 4.699], [1.45, 2.617, 11.751], [9.578, 1.642, 4.618], [5.574, 5.114, 1.371], [2.953, 5.922, 7.404], [7.519, 7.783, 9.674], [11.209, 8.795, 1.755], [9.965, 11.753, 7.44], [6.884, 3.971, 9.088], [6.742, 11.831, 2.762], [11.311, 11.486, 0.3], [3.58, 2.401, 3.815], [10.379, 2.77, 2.732], [11.141, 3.296, 6.904], [3.3, 5.817, 1.186], [7.848, 9.655, 7.251], [0.296, 1.922, 1.658]]}}, "run_times": ["melt and quenches on learned NEPs in LAMMPS, and an anneal on PET-MAD-S 1.6, 6 runs (123 to 124 atoms): 3,833 to 6,238 s each on 4 vCPUs (AMD EPYC, Intel Xeon).", "r²SCAN+rVV10 relaxation in VASP, 6 runs (123 to 124 atoms): 615 to 3,962 s each on 16 vCPUs (AMD EPYC, Intel Xeon).", "r²SCAN response to a field in VASP, 2 runs (123 to 124 atoms): 1,957 to 2,112 s each on 16 vCPUs (AMD EPYC).", "r²SCAN+rVV10 force constants in VASP, 2 runs (123 to 124 atoms): 532 to 1,060 s each on 16 vCPUs (AMD EPYC, Intel Xeon).", "r²SCAN+rVV10 elastic constants in VASP, 5 runs (123 to 124 atoms): 1,222 to 1,596 s each on 16 vCPUs (AMD EPYC, Intel Xeon).", "HSE06 levels in VASP, 3 runs (123 to 124 atoms): 124 to 145 s each on 16 vCPUs (AMD EPYC, Intel Xeon).", "r²SCAN optical spectrum in VASP, 3 runs (123 to 124 atoms): 456 to 662 s each on 16 vCPUs (AMD EPYC, Intel Xeon).", "r²SCAN response to a field in VASP (again, by damped steps, as the Born charges had missed their sum rule) (123 atoms): 3,498 s on 16 vCPUs (AMD EPYC).", "r²SCAN response to a field in VASP, with no result: 115 s on 16 vCPUs (AMD EPYC)."]}